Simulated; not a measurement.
{"formula": "CuSCN", "space_group": "P6_3mc", "property": "point defect", "of": {"defect": "S vacancy"}, "method": {"name": "DD-RSH-CAM supercell at one k-point, with the atoms held where r²SCAN left them after a search in PBEsol, and corrected for its size", "program": "VASP 6.6.1, with our DFT code for the band gap and the permittivities, and pydefect 0.10.1 for the correction", "known_error": "Seven anion vacancies' levels were 0.2 eV from measured ones on average."}, "notes": ["Charges from +2 to 0 were calculated, in a supercell of 56 atoms whose images lie 10.0 Å apart. There, at one mean-value k-point, away from Γ, VASP relaxed four defect structures with PBEsol, and then, with r²SCAN, the best at each charge that the defect held. A relaxation stops, often at its first step in the second functional, once it is predicted to gain under 4 meV more in the first or 8 meV in the second, and that gain is counted. One that runs out of steps may have up to 50 meV left. The size correction (after Kumagai and Oba) uses a static permittivity of 4.8 to 6.4 by axis.", "The remaining notes are on the crystal's structure and ground state.", "r²SCAN puts Cu's and Ag's filled d levels too high, so such a compound's gap is typically 0.6 to 1.1 eV too narrow, and can close."], "caution": "Some of these results are doubtful; see the notes after them.", "structure": {"cell": {"a": 3.789, "c": 10.915}, "sites": [["Cu", "2b", "1/3", "2/3", 0], ["C", "2b", "1/3", "2/3", 0.2793], ["N", "2b", "1/3", "2/3", 0.1726], ["S", "2b", "1/3", "2/3", 0.4315]], "relaxed_in": "r²SCAN", "starting_structure": "a calculated one from the Materials Project"}, "values": {"host_band_gap_eV": 4.5, "stable_charges": null, "transition_levels": null}, "ground_state": {"method": "r²SCAN", "program": "our DFT code", "energy_above_hull_meV_per_atom": 286, "magnetic_order": "none"}, "notes_on_the_results": {"notes": ["VASP then ran DD-RSH-CAM on one of the defect's structures and on the perfect cell, with the atoms held. Those are the states that were stable in r²SCAN or might become so, and the hybrid hasn't tested any other charge. The valence-band top is the perfect cell's highest level, moved by r²SCAN's step from its k-point to the true top, and the gap of 4.5 eV is DD-RSH-CAM's by our DFT code. DD-RSH-CAM's share of exact exchange falls from 100% at short range to 22% at long range, which is the inverse of the crystal's electronic permittivity, and is half way between at 0.4 Å. In our tests DD-RSH-CAM gives Cu₂O its measured gap, but makes those of CuCl, CuBr and CuI 0.5 to 0.8 eV too wide.", "The study in r²SCAN has these doubts. A separate search, for the crystal's doping limits, found this defect lower, with a formation energy at the valence-band top of 3.38 eV at a charge of −1 and 6.03 eV at −2. So which charges are stable isn't settled, nor is any level or energy that this undercuts. The hybrid ran only on its structures, so a level beside a charge of −1 and −2 isn't settled here either.", "The defect seems to be neutral at every Fermi level, with no level found in the gap. No positive state was found to be stable in the gap. No negative state was found to be stable in the gap.", "Counting from the valence-band top, the study from r²SCAN's energies, in HSE06's gap of 3.2 eV, has no level in the gap.", "At a charge of 0, its nearest C (at first 1.66 Å away) moves about 0.15 Å inwards.", "At a charge of 0, DD-RSH-CAM leaves a force of 1.1 eV/Å, net of any in the perfect cell, on an atom, so that state might gain up to some tenths of an eV by relaxing.", "No run was made at a negative charge, since the search stops where PBEsol shows no level of the defect's own for more electrons, so such a state isn't ruled out."]}, "run_times": {"this_property": ["Our DFT code, r²SCAN DFPT permittivity and Born charges with their ground state (8 atoms, 147 k-points, further k-points of its own for the field's response): 54 s on 4 vCPUs (Intel Xeon Platinum 8488C).", "Our DFT code, RPA@r²SCAN dielectric matrix at one q-point with its ground state (8 atoms, 4 k-points, 1,218 empty bands, 150 eV screening cutoff): 10 s on 16 vCPUs (Intel Xeon).", "Our DFT code, DD-RSH-CAM single point (8 atoms, 108 k-points): 21 s on 16 vCPUs (Intel Xeon).", "Our DFT code, DD-RSH-CAM's screened stand-in single point with band energies (8 atoms, 108 k-points, bands at 2 k-points): 49 s on 16 vCPUs (AMD EPYC).", "Our DFT code, r²SCAN single point (8 atoms, 108 k-points): 6 s on 4 vCPUs (Intel Xeon 6975P-C).", "Our DFT code, HSE06 single point with band energies (8 atoms, 108 k-points, bands at 2 k-points): 28 s on 16 vCPUs (AMD EPYC).", "Our DFT code, r²SCAN single point with band energies (8 atoms, 192 k-points, bands at 4 k-points): 6 s on 4 vCPUs (Intel Xeon 6975P-C).", "Our DFT code, r²SCAN DFPT Γ-point phonons, permittivity and Born charges with their ground state (8 atoms, 147 k-points, further k-points of its own for the field's response): 1.9 min on 4 vCPUs (Intel Xeon Platinum 8259CL).", "pydefect, finite-size charge corrections, 3 runs: 2 s each on 4 vCPUs, summing to 6 s.", "Its runs, timed or not, include those on the perfect crystal, and the semilocal search for the defect's structures."]}}